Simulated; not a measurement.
{"material": "amorphous SiO₂/largely crystalline HfO₂ with an oxide layer of 50% Ca and 50% Y", "family": "dipole layers between amorphous silica and largely crystalline hafnia", "design": {"dopant": "Ca", "codopant": "Y", "share": 50}, "added_cations_1e14_per_cm2": {"Ca": 3.63, "Y": 3.63}, "method": "Learned potentials made this structure. NEP89 quenched the two films, and PET-MAD relaxed them, and then, with every mass set to 25 u, melted the middle of the stack at 5000 K, held it at 3200 K for 4.5 ps, cooled it to 1400 K in 9 ps and then to 100 K, and relaxed it. r²SCAN at 500 eV (PAW, Γ point, dipole correction) then relaxed it for up to 12 steps, towards 0.12 eV/Å. Atoms tagged 0 stayed where the potentials put them, and those tagged 2 moved as one body. The undoped stacks' and crystalline oxides' values were calculated beforehand in the DFT code, with the same PAW files. A threshold shift is the vacuum step of a blank, which is the same stack with a layer of HfO₂, less this stack's.", "check_against_measurements": "This method missed its check: for six elements, differences between mean shifts were 0.32 V off, where 0.25 was allowed and predicting no change gives 0.44. That supports a large change's direction, and not its size. The other quantities are unchecked. No measured shift was compared for Ca. Measured with Y alone, in other stacks: −0.14 V for 0.1 nm of its oxide, and −0.22 V for 0.7 nm (Zheng et al., IEEE Transactions on Electron Devices, 2022).", "limits": "There is no silicon channel, gate metal or fixed charge, and the layer was put at the interface by hand. The potentials have no explicit long-range electrostatics. PET-MAD's energies favour large dipoles more than r²SCAN's do, so it probably exaggerates differences between layers. The slab's free faces can set its gap. The melt's height is fixed by an assumed volume for each oxide, which the added thickness mostly repeats.", "note": "This is one small glass. Its step scatters from glass to glass by 0.6 to 1.2 V, depending on the layer, so only the mean of many is a prediction. A state's shares are as the DFT code divides it among the atoms, and another division would give other shares.", "zero_of_the_shifts": "The blank only adds HfO₂ to HfO₂, which should shift nothing, yet its vacuum step lies 0.26 ± 0.05 V from that of the stack with no layer, for an unknown cause. So the zero of these shifts is unsure by about that much, and those from the blank were mostly more negative than the measured ones.", "threshold_shift_of_all_cells_V": {"mean": -0.735, "standard_error": 0.08, "cells": 128, "mean_from_the_stack_with_no_layer": -0.47}, "r2SCAN": {"vacuum_step_hafnia_less_silica_eV": -1.383, "slab_gap_eV": 3.677, "highest_filled_state_shares": {"O": 0.93, "Si": 0.0, "Hf": 0.03, "Y": 0.03, "Ca": 0.01}, "lowest_empty_state_shares": {"O": 0.41, "Si": 0.0, "Hf": 0.58, "Y": 0.01, "Ca": 0.0}, "threshold_shift_V": 0.116, "largest_force_left_eV_per_angstrom": 0.11, "dopants": {"Ca": {"effective_coordination_number": 4.96, "oxygen_bond_angstrom": 2.373, "share_of_its_oxygens_on_Si": 0.61, "share_of_its_oxygens_on_Hf": 0.44}, "Y": {"effective_coordination_number": 5.15, "oxygen_bond_angstrom": 2.275, "share_of_its_oxygens_on_Si": 0.4, "share_of_its_oxygens_on_Hf": 0.7}}, "Si_O_Si_bridges": 42, "oxygens_on_one_Si": 13, "O_O_bonds": 0}, "structure_from_the_learned_potentials": {"cell_angstrom": [10.5, 10.5, 29.0], "elements": "O O Si O O O O O O Si Si O Si Si Si O O O Si O O O Si O O O Si Si O O Si O O O Si O Si O O Si O O O O O Si O Si O Si Si O O Si Si Si O O O O O Si O O O O Si Si O O O O Hf O O Hf Hf O O Hf O O O Hf O O O O O O O O O Hf O O O Hf Hf O O Hf O Hf O O Hf O Hf O Hf O O O Hf O Hf Hf O O O O O Hf Hf O Hf Hf Hf Hf O O O O O O Hf O O O O Hf O O Y O O O O Ca O O Y Ca Y Ca O O Y O Ca O", "tags": "011110111000001011111011111000010110111000100010011000110110111011010101211221211111222112112222112221111222212121111222221121121111112211222222111111111111111111", "positions_angstrom": [[4.499, 5.243, 8.094], [1.98, 2.948, 9.872], [7.914, 6.082, 10.1], [7.613, 0.325, 13.657], [1.86, 8.77, 14.279], [5.368, 9.921, 7.924], [6.303, 6.386, 9.861], [0.778, 0.524, 10.53], [0.838, 8.526, 10.29], [0.792, 3.009, 8.745], [7.914, 2.068, 6.47], [8.447, 5.785, 8.604], [2.76, 0.124, 5.73], [0.438, 2.083, 5.96], [0.011, 7.373, 11.055], [2.792, 8.955, 5.317], [10.339, 3.526, 17.22], [10.385, 7.726, 12.658], [10.374, 2.03, 16.506], [0.919, 6.042, 10.822], [2.664, 7.032, 12.457], [0.823, 3.657, 5.575], [2.928, 8.509, 13.045], [6.075, 1.246, 9.894], [8.234, 3.019, 13.634], [8.89, 1.355, 11.618], [2.419, 2.796, 11.576], [3.788, 9.513, 8.118], [1.086, 4.467, 8.026], [6.609, 2.054, 5.465], [2.963, 7.455, 6.148], [4.451, 8.567, 13.557], [4.731, 3.863, 5.84], [6.025, 4.276, 14.561], [5.019, 5.387, 9.629], [4.02, 1.155, 5.312], [2.47, 5.872, 11.335], [2.489, 8.986, 17.172], [8.933, 7.328, 10.59], [8.201, 5.135, 7.147], [9.337, 1.757, 5.717], [6.716, 5.608, 6.578], [2.826, 2.301, 13.164], [8.079, 3.522, 7.174], [2.84, 0.066, 7.349], [6.01, 0.874, 8.34], [5.509, 3.945, 10.246], [5.057, 2.26, 5.998], [9.622, 5.495, 6.376], [10.311, 1.804, 10.97], [5.413, 2.412, 10.81], [3.342, 8.028, 7.625], [1.396, 0.926, 5.27], [5.08, 5.308, 6.565], [5.606, 7.574, 14.164], [0.438, 7.791, 14.258], [7.493, 1.018, 7.661], [3.884, 2.097, 11.054], [5.013, 6.6, 15.33], [1.676, 6.366, 6.164], [3.709, 6.034, 10.325], [7.825, 1.676, 12.832], [9.957, 2.683, 9.639], [4.261, 6.503, 5.767], [3.162, 9.704, 9.619], [0.92, 6.408, 14.879], [0.707, 5.04, 6.514], [1.832, 9.789, 10.555], [0.707, 1.94, 7.542], [2.598, 4.43, 12.022], [5.08, 1.998, 7.611], [6.282, 2.258, 12.23], [8.995, 4.745, 22.191], [0.966, 1.987, 15.334], [7.282, 0.452, 18.099], [3.744, 2.158, 23.297], [7.244, 2.159, 23.299], [5.686, 9.986, 20.116], [5.493, 6.107, 23.672], [0.245, 0.446, 19.428], [2.11, 4.591, 20.106], [2.388, 7.319, 19.567], [8.78, 10.286, 20.126], [7.316, 9.008, 19.29], [0.24, 8.882, 21.915], [8.996, 3.303, 23.721], [3.743, 8.881, 21.912], [8.555, 5.436, 14.58], [5.609, 2.172, 19.34], [3.748, 6.159, 21.713], [8.836, 1.81, 16.084], [8.59, 7.429, 19.852], [7.238, 8.88, 21.914], [8.988, 9.994, 22.198], [7.242, 6.161, 21.713], [8.989, 0.859, 23.671], [1.442, 2.26, 19.433], [0.205, 7.342, 19.756], [5.491, 9.997, 22.201], [7.248, 3.631, 21.905], [1.993, 3.3, 23.714], [0.153, 3.902, 19.188], [5.229, 9.409, 17.44], [5.348, 1.032, 17.411], [9.315, 2.232, 19.428], [0.244, 6.162, 21.712], [5.496, 4.747, 22.19], [5.492, 0.862, 23.678], [0.24, 7.404, 23.301], [8.918, 4.725, 20.045], [3.742, 7.405, 23.301], [3.527, 0.988, 18.274], [8.988, 8.549, 23.726], [5.531, 4.96, 20.121], [7.386, 4.946, 13.195], [0.328, 5.872, 18.463], [7.272, 5.862, 19.473], [0.242, 2.158, 23.295], [1.991, 6.105, 23.668], [3.746, 3.629, 21.903], [1.992, 0.858, 23.668], [0.24, 0.91, 21.712], [5.92, 7.435, 19.197], [7.471, 1.545, 19.766], [7.238, 7.405, 23.302], [3.796, 3.954, 18.289], [4.816, 4.668, 16.466], [1.991, 9.992, 22.196], [5.946, 7.619, 16.97], [3.705, 5.752, 19.495], [7.733, 8.339, 17.467], [4.298, 0.853, 15.639], [1.963, 10.188, 20.17], [0.349, 0.737, 17.403], [3.749, 0.91, 21.714], [1.991, 8.548, 23.724], [3.463, 2.491, 19.594], [0.094, 8.986, 18.804], [7.239, 0.911, 21.715], [0.244, 3.63, 21.901], [5.489, 8.552, 23.73], [1.995, 4.744, 22.19], [8.992, 6.107, 23.67], [5.494, 3.305, 23.716], [3.567, 9.204, 19.049], [6.84, 5.474, 17.455], [3.417, 3.972, 15.37], [5.916, 2.84, 16.606], [4.106, 6.372, 17.589], [8.188, 8.652, 13.213], [9.792, 8.71, 14.903], [6.639, 8.462, 15.064], [2.239, 0.134, 15.957], [8.367, 10.032, 16.042], [4.634, 2.445, 14.214], [1.833, 6.92, 16.915], [6.486, 6.872, 13.0], [8.064, 5.014, 11.277], [7.939, 3.822, 15.955], [0.736, 2.624, 12.016], [1.452, 3.893, 14.192], [2.535, 9.68, 12.02]]}, "structure_after_r2SCAN": {"cell_angstrom": [10.5, 10.5, 29.0], "elements": "O O Si O O O O O O Si Si O Si Si Si O O O Si O O O Si O O O Si Si O O Si O O O Si O Si O O Si O O O O O Si O Si O Si Si O O Si Si Si O O O O O Si O O O O Si Si O O O O Hf O O Hf Hf O O Hf O O O Hf O O O O O O O O O Hf O O O Hf Hf O O Hf O Hf O O Hf O Hf O Hf O O O Hf O Hf Hf O O O O O Hf Hf O Hf Hf Hf Hf O O O O O O Hf O O O O Hf O O Y O O O O Ca O O Y Ca Y Ca O O Y O Ca O", "tags": "011110111000001011111011111000010110111000100010011000110110111011010101211221211111222112112222112221111222212121111222221121121111112211222222111111111111111111", "positions_angstrom": [[4.499, 5.243, 8.094], [1.966, 2.911, 9.867], [7.861, 6.054, 10.089], [7.499, 0.224, 13.543], [1.689, 8.688, 14.232], [5.368, 9.921, 7.924], [6.254, 6.36, 9.85], [0.715, 0.508, 10.48], [0.762, 8.499, 10.22], [0.792, 3.009, 8.745], [7.914, 2.068, 6.47], [8.447, 5.785, 8.604], [2.76, 0.124, 5.73], [0.438, 2.083, 5.96], [-0.066, 7.342, 10.982], [2.792, 8.955, 5.317], [10.005, 3.378, 17.164], [10.28, 7.676, 12.581], [10.056, 1.888, 16.44], [0.834, 6.001, 10.742], [2.515, 6.972, 12.42], [0.823, 3.657, 5.575], [2.771, 8.444, 13.008], [6.012, 1.22, 9.896], [8.155, 2.932, 13.602], [8.799, 1.315, 11.544], [2.313, 2.754, 11.573], [3.788, 9.513, 8.118], [1.086, 4.467, 8.026], [6.609, 2.054, 5.465], [2.963, 7.455, 6.148], [4.297, 8.485, 13.501], [4.731, 3.863, 5.84], [5.83, 4.142, 14.499], [4.969, 5.364, 9.637], [4.02, 1.155, 5.312], [2.368, 5.81, 11.303], [2.172, 8.887, 17.116], [8.843, 7.328, 10.558], [8.201, 5.135, 7.147], [9.337, 1.757, 5.717], [6.716, 5.608, 6.578], [2.615, 2.19, 13.148], [8.079, 3.522, 7.174], [2.84, 0.066, 7.349], [6.01, 0.874, 8.34], [5.452, 3.919, 10.245], [5.057, 2.26, 5.998], [9.622, 5.495, 6.376], [10.221, 1.774, 10.91], [5.348, 2.391, 10.804], [3.342, 8.028, 7.625], [1.396, 0.926, 5.27], [5.08, 5.308, 6.565], [5.416, 7.444, 14.091], [0.272, 7.716, 14.184], [7.493, 1.018, 7.661], [3.833, 2.092, 11.13], [4.772, 6.476, 15.238], [1.676, 6.366, 6.164], [3.642, 5.974, 10.332], [7.747, 1.605, 12.776], [9.923, 2.686, 9.588], [4.261, 6.503, 5.767], [3.118, 9.691, 9.607], [0.721, 6.323, 14.805], [0.707, 5.04, 6.514], [1.756, 9.762, 10.508], [0.707, 1.94, 7.542], [2.488, 4.382, 12.023], [5.08, 1.998, 7.611], [6.226, 2.234, 12.204], [8.658, 4.608, 22.126], [0.678, 1.874, 15.295], [6.967, 0.322, 18.032], [3.406, 2.021, 23.232], [6.906, 2.022, 23.234], [5.366, 9.868, 20.046], [5.156, 5.97, 23.606], [-0.082, 0.302, 19.362], [1.781, 4.449, 20.04], [2.059, 7.179, 19.488], [8.451, 10.157, 20.069], [6.999, 8.877, 19.224], [-0.098, 8.744, 21.85], [8.659, 3.166, 23.656], [3.406, 8.743, 21.847], [8.31, 5.352, 14.577], [5.273, 2.035, 19.279], [3.41, 6.022, 21.648], [8.522, 1.659, 16.022], [8.261, 7.295, 19.807], [6.901, 8.742, 21.848], [8.651, 9.856, 22.133], [6.904, 6.024, 21.648], [8.652, 0.722, 23.606], [1.109, 2.124, 19.353], [-0.136, 7.203, 19.703], [5.154, 9.86, 22.136], [6.911, 3.493, 21.84], [1.655, 3.163, 23.649], [-0.18, 3.762, 19.126], [4.928, 9.267, 17.374], [5.05, 0.891, 17.335], [8.969, 2.107, 19.366], [-0.093, 6.024, 21.646], [5.159, 4.61, 22.125], [5.155, 0.725, 23.612], [-0.097, 7.267, 23.236], [8.581, 4.595, 19.986], [3.405, 7.268, 23.236], [3.201, 0.868, 18.159], [8.65, 8.412, 23.66], [5.195, 4.836, 20.06], [7.219, 4.822, 13.155], [-0.002, 5.733, 18.414], [6.942, 5.73, 19.422], [-0.095, 2.02, 23.23], [1.654, 5.968, 23.602], [3.409, 3.492, 21.838], [1.655, 0.721, 23.603], [-0.098, 0.773, 21.647], [5.619, 7.308, 19.119], [7.134, 1.402, 19.703], [6.901, 7.267, 23.237], [3.477, 3.825, 18.222], [4.549, 4.54, 16.41], [1.654, 9.855, 22.131], [5.669, 7.488, 16.898], [3.372, 5.611, 19.415], [7.447, 8.214, 17.411], [4.058, 0.716, 15.554], [1.64, 10.06, 20.1], [0.02, 0.6, 17.345], [3.412, 0.773, 21.649], [1.654, 8.411, 23.659], [3.138, 2.341, 19.509], [-0.237, 8.841, 18.745], [6.902, 0.773, 21.65], [-0.093, 3.493, 21.836], [5.152, 8.414, 23.665], [1.658, 4.607, 22.125], [8.655, 5.97, 23.604], [5.157, 3.168, 23.651], [3.246, 9.066, 18.976], [6.539, 5.335, 17.406], [3.187, 3.828, 15.297], [5.637, 2.706, 16.542], [3.807, 6.252, 17.515], [8.021, 8.547, 13.099], [9.602, 8.612, 14.811], [6.442, 8.326, 14.997], [1.987, 0.064, 15.923], [8.12, 9.872, 15.976], [4.447, 2.324, 14.153], [1.5, 6.83, 16.881], [6.292, 6.734, 12.932], [8.017, 4.987, 11.266], [7.677, 3.705, 15.921], [0.607, 2.624, 11.955], [1.208, 3.77, 14.144], [2.404, 9.626, 11.991]]}, "run_times": ["melt and quench of 2 cells with the learned potential PET-MAD, 64 runs (162 atoms): 2,284 to 5,014 s each on 4 vCPUs (AMD EPYC, Intel Xeon).", "r²SCAN relaxation, 128 runs (162 atoms): 101 to 951 s each on 16 vCPUs (AMD EPYC, Intel Xeon).", "HSE06 single point, 4 runs (162 atoms): 421 to 576 s each on 16 vCPUs (AMD EPYC)."]}